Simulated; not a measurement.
{"film": "amorphous In–Ga–Zn oxide (In:Ga:Zn = 3:1:2)", "defect": "an oxygen vacancy", "method": "Plane-wave PAW DFT in VASP 6.6.1, with the potentials In_d, Ga_d_GW, Zn, O and H, at 450 eV, in a periodic amorphous cell of about 72 metal atoms, made self-consistent at the one k-point (¼, ¼, ¼). Each run begins with a rough one in PBEsol, which in a charged cell gives a BRMIX warning, as it starts from neutral atoms. Every run is a single point at a structure that r²SCAN relaxed in our DFT code, in a cell that a learned potential had quenched. A defect's structure is a minimum from a search about one site. It needn't be the lowest there, nor its charge the stable one. The cell has one defect for about 100 O, and a uniform background cancels any charge. Its O are matched to the perfect film's by the least movement, which also names any vacant site, and a distance from the defect is from the nearest of that site and its H. The O K edge is the absorption of X-rays by one O's 1s electron, in the dipole approximation, as the mean of three polarisations. The cell is made self-consistent, without spin, with a whole 1s electron or half of one taken from that O and from the cell, in the meta-GGA r²SCAN or LAK. With that density held, the empty levels are found at four special k-points. A line's energy is its level, plus the cost in total energy of the whole hole in the same functional, plus one constant for each method, which puts crystalline ZnO's highest peak at 537.6 eV, the median of seven published spectra, which span 1.1 eV. Lines are Gaussians, 1 eV wide at half height, and there are no vibrations or excitations of a second electron. Everything is for 528 to 548 eV. The edge is where the cross-section first reaches 0.25 Mb, the mean energy is weighted by it, and a peak is a maximum that stands out by 3% of the highest. An initial-state shift is the depth of r²SCAN's 1s level with no hole, less the mean in the perfect cell. For that, the levels of the half of the atoms that lie furthest from the defect are aligned with the perfect cell's. The O is the hydroxyl's, or at a vacancy the one within 4 Å whose level the vacancy changes most, up or down. It's compared with the O at the same site of the perfect film. A film's spectrum would be the mean over all its O. The initial-state shifts aren't corrected for the charged defect's periodic images or background. In, Ga and Zn count as bonded to O within 2.65, 2.35 and 2.5 Å, and to H within 2.45, 2.2 and 2.25, and H to O within 1.3.", "film's_making": "The film is modelled by 7 cubic, periodic and stoichiometric cells of 168 atoms, with no surface and no hydrogen of their own. A learned potential cooled each from a melt, at 10 K/ps from 1,900 to 700 K, at no pressure. 1 more of this film's cells was dropped for beginning to crystallise. r²SCAN relaxed the cells to zero pressure, though a cube keeps a shear stress of about 1 GPa, and aged them: it put a vacancy (neutral, and +2) or a proton at each O, or a hydride beside each metal atom, relaxed, undid that and relaxed again, and kept any form that was over 0.04 eV lower with no O–O or metal–metal bond. A wider search can still find lower ones. A sputtered or ALD film isn't made so, and its structure may differ.", "known_errors": "At three sites in r²SCAN with a whole hole, a 3×3×3 mesh in place of the four k-points changed the cross-section by 1% on average, and moved the edge and peaks by at most 0.1 eV, though a faint peak can come or go. No larger cell was tried, and no second code has repeated a spectrum.", "lab_check": "Six measured peaks of crystalline β-Ga₂O₃, In₂O₃ and Mg(OH)₂ were compared with our nearest ones. On the scale that we had fixed beforehand, from the highest peaks of ZnO and MgO, r²SCAN's with a whole hole were 1.0 eV off on average, or 30% of the peaks' spacing, which misses our bar of 15%. That matched different peaks of MgO, so after seeing the spectra we set the scale here on ZnO alone. On it the miss is 0.5 eV (15%) with a whole hole in either functional, which is no fresh test. Half a hole does as well on the oxides, but gives no separate first peak in the hydroxide. The heights weren't checked, and we found no measured spectrum of a film like these or of a defect.", "series": "O K edges: oxygen vacancies in amorphous In–Ga–Zn oxide (In:Ga:Zn = 3:1:2)", "cell": {"name": "cell 4, site 103", "atoms_with_no_defect": "In36 Ga12 Zn24 O96", "side_Å": 12.93, "film's_density_g/cm³": 6.19}, "charge": "+2", "metals_about_the_vacant_site_in_the_perfect_film": "In3Zn", "atoms_within_4_Å_of_the_defect_or_described_below,_by_their_numbers_in_this_cell,_xyz_in_Å": "the vacant site: 0.00 0.00 0.00; In 23: -1.15 1.61 -1.37; In 9: -1.91 -0.13 1.58; O 162: -1.46 -1.95 0.65; In 30: 2.39 -0.34 0.85; O 146: 1.81 -1.71 -0.61; Zn 70: 0.26 -2.74 -0.21; O 129: 0.12 2.80 -0.16; O 85: -0.50 0.84 2.64; O 145: -2.58 1.19 0.11; O 119: 2.07 1.62 1.66; O 125: 2.78 0.96 -1.07; O 164: -2.04 -0.21 -2.42; O 107: 1.45 -1.26 2.55; O 89: 0.20 1.79 -2.92; In 20: 0.33 2.70 2.26; Zn 68: -0.70 -1.46 -3.24; O 126: -0.98 -3.01 -1.81; In 5: 2.30 2.85 -0.15; Ga 44: 0.31 -0.44 3.79; In 19: 1.99 0.87 -3.16; In 13: -2.81 -2.45 -0.98", "O": "atom 146", "is": "the most changed O within 4 Å", "neighbours_(and_how_many_O_each_metal_has)": "Ga at 1.90 Å (5 O), Zn at 1.91 Å (5 O), In at 2.08 Å (5 O)", "from_the_defect_Å": 2.57, "in_the_perfect_film": "Ga at 1.83 Å (5 O), Zn at 1.90 Å (4 O), In at 2.12 Å (6 O)", "moved_from_there_Å": 0.29, "initial-state_shift_in_r²SCAN_eV": 0.02, "of_which_the_change_from_the_perfect_film_eV": 0.42, "absorption_in_the_perfect_film": {"cross-section_in_Mb_at_every_0.5_eV_from_528_eV": {"r²SCAN, whole hole": "0.00 0.00 0.00 0.00 0.00 0.02 0.05 0.11 0.23 0.40 0.69 1.12 1.41 1.26 0.84 0.52 0.43 0.42 0.44 0.49 0.48 0.47 0.57 0.69 0.67 0.61 0.59 0.54 0.48 0.43 0.44 0.48 0.49 0.45 0.41 0.44 0.45 0.43 0.41 0.42 0.45", "r²SCAN, half a hole": "0.00 0.00 0.00 0.01 0.02 0.05 0.09 0.16 0.23 0.34 0.52 0.87 1.41 1.54 1.10 0.74 0.59 0.55 0.57 0.55 0.51 0.56 0.69 0.73 0.70 0.72 0.73 0.69 0.58 0.53 0.55 0.57 0.54 0.49 0.51 0.52 0.50 0.48 0.48 0.52 0.52", "LAK, whole hole": "0.00 0.00 0.00 0.00 0.01 0.02 0.06 0.13 0.25 0.44 0.77 1.18 1.37 1.15 0.77 0.50 0.41 0.40 0.43 0.47 0.46 0.46 0.55 0.66 0.64 0.58 0.56 0.52 0.47 0.43 0.43 0.46 0.47 0.44 0.40 0.43 0.44 0.41 0.39 0.41 0.44"}, "peaks_in_eV_(and_Mb)": {"r²SCAN, whole hole": "534.1 (1.42), 539.6 (0.70), 543.9 (0.49)", "r²SCAN, half a hole": "534.3 (1.59), 539.4 (0.73), 543.5 (0.57)", "LAK, whole hole": "533.9 (1.37), 539.7 (0.67), 543.8 (0.47), 545.8 (0.44)"}, "edge_eV": {"r²SCAN, whole hole": 532.08, "r²SCAN, half a hole": 532.1, "LAK, whole hole": 532.01}, "mean_energy_eV": {"r²SCAN, whole hole": 538.92, "r²SCAN, half a hole": 539.11, "LAK, whole hole": 538.84}}, "absorption_with_the_defect": {"cross-section_in_Mb_at_every_0.5_eV_from_528_eV": {"r²SCAN, whole hole": "0.00 0.00 0.00 0.00 0.01 0.03 0.09 0.22 0.41 0.58 0.77 1.03 1.15 0.96 0.84 0.71 0.53 0.47 0.46 0.47 0.51 0.53 0.54 0.57 0.55 0.55 0.58 0.60 0.61 0.54 0.45 0.44 0.48 0.48 0.43 0.37 0.34 0.33 0.33 0.35 0.37", "r²SCAN, half a hole": "0.00 0.00 0.00 0.01 0.02 0.06 0.14 0.26 0.40 0.53 0.67 0.89 1.20 1.29 1.06 0.79 0.68 0.62 0.59 0.58 0.57 0.60 0.66 0.64 0.60 0.64 0.70 0.78 0.74 0.60 0.55 0.59 0.60 0.56 0.49 0.44 0.39 0.37 0.38 0.39 0.44", "LAK, whole hole": "0.00 0.00 0.00 0.00 0.01 0.04 0.12 0.25 0.43 0.60 0.79 1.05 1.13 0.94 0.81 0.67 0.50 0.45 0.44 0.44 0.49 0.50 0.52 0.54 0.53 0.52 0.55 0.57 0.59 0.53 0.44 0.44 0.47 0.46 0.41 0.36 0.33 0.32 0.33 0.34 0.36"}, "peaks_in_eV_(and_Mb)": {"r²SCAN, whole hole": "533.9 (1.15), 541.8 (0.61), 544.2 (0.49)", "r²SCAN, half a hole": "534.3 (1.30), 539.1 (0.67), 541.6 (0.79), 543.9 (0.60)", "LAK, whole hole": "533.8 (1.14), 541.9 (0.59), 544.1 (0.47)"}, "edge_eV": {"r²SCAN, whole hole": 531.58, "r²SCAN, half a hole": 531.46, "LAK, whole hole": 531.49}, "mean_energy_eV": {"r²SCAN, whole hole": 538.64, "r²SCAN, half a hole": 538.81, "LAK, whole hole": 538.57}}, "change_from_the_perfect_film_eV": {"edge": {"r²SCAN, whole hole": -0.5, "r²SCAN, half a hole": -0.64, "LAK, whole hole": -0.52}, "mean energy": {"r²SCAN, whole hole": -0.28, "r²SCAN, half a hole": -0.3, "LAK, whole hole": -0.28}}, "run_times": ["r²SCAN ground state, with core levels and field gradients, in VASP, 2 runs (167 to 168 atoms): 436 to 1,009 s each on 16 vCPUs (Intel Xeon).", "r²SCAN single point with a core hole, and its absorption at that density, in VASP, 2 runs (167 to 168 atoms): 2,410 to 2,542 s each on 16 vCPUs (AMD EPYC).", "r²SCAN single point with half a core hole, and its absorption at that density, in VASP, 2 runs (167 to 168 atoms): 1,917 to 2,845 s each on 16 vCPUs (AMD EPYC).", "LAK single point with a core hole, and its absorption at that density, in VASP, 2 runs (167 to 168 atoms): 2,083 to 2,188 s each on 16 vCPUs (AMD EPYC, Intel Xeon).", "LAK ground state, with core levels and field gradients, in VASP, 2 runs (167 to 168 atoms): 804 to 1,042 s each on 16 vCPUs (Intel Xeon)."]}